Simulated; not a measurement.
{"formula": "CaIrIn2Ga2", "space_group": "Pmma", "property": "plasma frequency and Fermi velocity", "method": {"name": "r²SCAN", "program": "The DFT code and BoltzTraP2 26.3.1", "known_error": "In our tests on 28 metals, its plasma frequencies missed the measured ones by 13% in the median and were mostly too high, most of all in the magnets Fe and FeSn, at 1.7 and 2.6 times the measured."}, "notes": ["BoltzTraP2 interpolated the bands from 156 irreducible k-points. The sums over the Fermi surface are at 300 K, without spin–orbit coupling. The plasma frequency is Drude's, unscreened. All electrons are taken to have one mean free path λ, which isn't calculated. Correlations that make electrons heavier are left out."], "values": {"plasma_frequency_eV": 3.56, "rms_fermi_velocity_1e5_m_per_s": 7.17, "resistivity_times_mean_free_path_1e-16_ohm_m2": 29.2, "lowest_plasma_frequency_eV": 2.99, "highest_plasma_frequency_eV": 4.34, "resistivity_times_mean_free_path_along_best_axis_1e-16_ohm_m2": 19.4, "resistivity_times_mean_free_path_along_worst_axis_1e-16_ohm_m2": 43.8}, "structure": {"cell": {"a": 8.328, "b": 4.146, "c": 7.167}, "sites": [["Ca", "2e", 0.25, 0, 0.3876], ["Ir", "2e", 0.25, 0, 0.8351], ["In", "4j", 0.0568, 0.5, 0.6963], ["Ga", "2a", 0, 0, 0], ["Ga", "2f", 0.25, 0.5, 0.0653]], "relaxed_in": "r²SCAN", "starting_structure": "a calculated one from the Open Quantum Materials Database"}, "ground_state": {"method": "r²SCAN", "program": "dft", "energy_above_hull_meV_per_atom": 3, "magnetic_order": "none"}, "notes_on_the_results": {"notes": ["The plasma frequency is 4.34 eV along b, 3.21 along c and 2.99 along a, with a root mean square of 3.56. On their own k-mesh, these sums have 0.19 states per eV and atom at the Fermi level.", "The resistivity times λ is 19.4 × 10⁻¹⁶ Ω m² along b, 35.2 along c and 43.8 along a, with a harmonic mean of 29.2."]}, "run_times": {"this_property": ["r²SCAN single point with band energies, 3 runs (12 atoms, 168 k-points): from 12 s (bands at 69 k-points) to 21 s (bands at 320 k-points) on 16 vCPUs (AMD EPYC), summing to 48 s.", "BoltzTraP2, band interpolation and Boltzmann transport, 2 runs (12 atoms, 4 bands): 7 s (69 irreducible k-points) and 8 s (156 irreducible k-points) on 4 vCPUs (AMD EPYC).", "Together these used 14 vCPU-minutes."]}}